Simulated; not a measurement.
{"formula": "NaMnGeF5", "space_group": "C2/c", "property": "band gap", "method": {"name": "HSE06, without phonons or spin–orbit coupling", "program": "dft"}, "notes": ["HSE06's band edges were sought on its k-mesh, at points where the ground state's bands lie at or near their edges, and where its own levels pointed to a narrower gap. So a place that symmetry doesn't fix is usually taken from those bands, and is only rough.", "Excitations within a partly filled d shell can absorb light far below this gap.", "Coordinates of k are in the reciprocal axes of the conventional cell.", "The remaining notes are on the crystal's structure and ground state.", "r²SCAN+U can choose the wrong magnetic order, or give one to a crystal that really has none."], "values": {"band_gap_eV": 4.88, "gap_type": "indirect, but nearly direct", "valence_top_at": "zone-boundary point k = (0.5, 0.5, 0)", "conduction_bottom_at": "Γ", "least_direct_gap_eV": 4.9, "least_direct_gap_at": "near k = (0, 0.67, 0)", "sizes_of_the_largest_moments_within_atomic_spheres_μB": {"Mn": 4.3}}, "structure": {"cell": {"a": 7.931, "b": 8.619, "c": 7.951, "beta": 115.96}, "sites": [["Na", "4e", 0, 0.0568, 0.25], ["Mn", "4c", 0.25, 0.25, 0], ["Ge", "4e", 0, 0.4567, 0.25], ["F", "4e", 0, 0.7917, 0.25], ["F", "8f", 0.0768, 0.2912, 0.1415], ["F", "8f", 0.2217, 0.0045, 0.0309]], "relaxed_in": "r²SCAN+U (U = 1.7 eV on Mn)", "starting_structure": "a calculated one from the Alexandria database"}, "ground_state": {"method": "r²SCAN+U", "program": "dft", "energy_above_hull_meV_per_atom": 172, "band_gap_eV": 3.91, "magnetic_order": "antiferromagnetic"}, "notes_on_the_results": {"on_the_method": {"known_error": "We have no test on such salts of divalent manganese, and in our tests on ten ionic halides without moments, to which it gave 4 to 6 eV, HSE06 was 1.1 to 2.6 eV narrower than the measured band gap."}}, "run_times": {"this_property": ["HSE06 single point with band energies (16 atoms, 30 k-points, bands at 7 k-points, spin-polarised): 83 s on 16 vCPUs (Intel Xeon)."]}}